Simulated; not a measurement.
{"material": "Hf0.5Zr0.5O2 with Gd on 6.25% of the cation sites and compensating vacancies on 1.56% of the O sites, stress-free", "wanted": "its permittivity, stiffness and piezoelectric constants", "series": ["Hf0.5Zr0.5O2 with 2 X on cation sites and 1 anion vacancy, in a cell of 32 formula units, stress-free: the element X changes", "Fluorite oxides with 2 Gd on cation sites and 1 anion vacancy, in a cell of 32 formula units, stress-free: the host changes", "Hf0.5Zr0.5O2 with 2n Gd on cation sites and n anion vacancies, in a cell of 32 formula units, stress-free: the number n changes"], "method": "Plane-wave PAW DFT in our DFT code, at 0 K, in a neutral periodic cell of 32 formula units, Hf15Zr15Gd2O63, with a smooth cutoff centred at 570 eV (510 in HSE06). Structures were searched with the learned potential PET-MAD, and relaxed on the forces of r²SCAN+rVV10. The cations are in one fixed quasi-random arrangement. Vacancies and guest anions are on the lowest sites that a search of each stress-free phase found. The search for the tetragonal phase leans against forms in which Hf and Zr lose their eighth bond, so such a form can lie lower. The cell's edges are relaxed and its angles held, but for the monoclinic one. The 4f shell of Gd is held in the core. Values in r²SCAN, PBEsol, LDA and HSE06 are each relaxed again in that functional, on its own lattice. Gaps are between the last filled and the first empty level on four k-points that include Γ, after a search for lower electronic states. Optical permittivities and Born charges are by perturbation theory, on k-points that our DFT code refines. The ions' harmonic response, the stiffness and the Berry phases are by finite differences on the k-point (¼, ¼, ¼), and in HSE06 on those four points.", "definitions": "Permittivities are relative and at fixed strain, stiffnesses are at fixed field, and piezoelectric constants are the proper ones. All are those of one domain, with no part from moving walls, hopping defects or a change of phase. Axes 1, 2 and 3 are x, y and z, which lie along or near each cell's a, b and c. In the polar phase a is the long axis, and c points along the polarisation as counted from the fluorite structure. The tetragonal phase has a cell like the fluorite's, and its fourfold axis is that of its largest shift, which is usually a. d33f is along c, with the plane across it clamped. A mean is a third of the trace. The effective polar frequency is that at which one vibration with all the Born charges' strength would give the ions' part of the permittivity. The shifts are means along axis 3, for a field or a strain along it, and linearity is tested only there. Coordinations are Hoppe's effective ones.", "known_errors": ["Mean errors of r²SCAN+rVV10 against measurements at room temperature, with marks that were set beforehand: monoclinic and polar fluorites' static permittivity, 17% on 4 values (mark 25%); bulk yttria-stabilised zirconia's static permittivity, 21% on 4 values (mark 20%) and 44% on 1 change with doping, which misses; doped tetragonal and cubic films' static permittivity, 41% on 6 values (mark 25%), which misses; yttria-stabilised zirconia's optical permittivity, 9% on 1 value (mark 10%).", "For HfO2 and its alloys alone, the sizes were off by these amounts: static permittivity −31 to +145% (8 values).", "For ZrO2 and its alloys alone, the sizes were off by these amounts: static permittivity −11 to +27% (6 values); optical permittivity +9% (1 value).", "Laboratories differ by up to about half on these permittivities. Stiffnesses, piezoelectric constants, strained films and uncompensated vacancies weren't checked against measurements.", "Against denser k-meshes, in one or two doped cells, the semilocal permittivities, stiffnesses and e33 moved by 0.2% at most, and the shears' e by under 2%, but the one k-point splits tetragonal HfO2's two equal principal values by up to 6%.", "In 16 polar cells VASP, along our DFT code's patterns of shifts, differed on average by 2.9% in the ions' part of ε33, 3.7% in e33 and 0.6% in C33.", "In 3 doped hafnias, the standard deviation between two or three quasi-random arrangements was 0 to 2% in the monoclinic phase's mean static permittivity, 1 to 5% in the polar one's, 18 to 39% in the tetragonal one's and 7 to 43% in e33.", "In 5 doped zirconias, the standard deviation between two or three quasi-random arrangements was 0 to 1% in the monoclinic phase's mean static permittivity, 1 to 10% in the polar one's, 2 to 7% in the tetragonal one's and 3 to 32% in e33."], "doubts": ["Some of these results are doubtful; see the notes after them."], "phases": {"polar orthorhombic (Pca2₁)": {"mean_static_permittivity": {"r²SCAN+rVV10": 23.1, "r²SCAN": 23.8, "PBEsol": 24.4, "LDA": 23.0, "HSE06": 23.0}, "static_permittivity_11_22_33": {"r²SCAN+rVV10": [20.0, 24.3, 24.9], "r²SCAN": [20.5, 25.2, 25.7], "PBEsol": [21.2, 26.1, 25.8], "LDA": [20.1, 24.6, 24.4], "HSE06": [19.8, 24.2, 24.9]}, "mean_optical_permittivity": {"r²SCAN+rVV10": 4.84, "r²SCAN": 4.81, "PBEsol": 5.26, "LDA": 5.26, "HSE06": 4.5}, "e33_C_per_m2": {"r²SCAN+rVV10": -1.52, "r²SCAN": -1.34, "PBEsol": -1.4, "LDA": -1.6, "HSE06": -1.27}, "e31_C_per_m2": {"r²SCAN+rVV10": -1.37, "r²SCAN": -1.61, "PBEsol": -1.29, "LDA": -0.96, "HSE06": -1.67}, "e32_C_per_m2": {"r²SCAN+rVV10": -1.65, "r²SCAN": -1.62, "PBEsol": -1.54, "LDA": -1.52, "HSE06": -1.53}, "e15_C_per_m2": {"r²SCAN+rVV10": -0.2, "r²SCAN": -0.26, "PBEsol": -0.2, "LDA": -0.11, "HSE06": -0.28}, "e24_C_per_m2": {"r²SCAN+rVV10": 0.65, "r²SCAN": 0.64, "PBEsol": 0.69, "LDA": 0.72, "HSE06": 0.56}, "d33_pm_per_V": {"r²SCAN+rVV10": -2.7, "r²SCAN": -1.9, "PBEsol": -2.5, "LDA": -3.3, "HSE06": -1.7}, "d31_pm_per_V": {"r²SCAN+rVV10": -1.7, "r²SCAN": -3.0, "PBEsol": -1.7, "LDA": -0.2, "HSE06": -3.5}, "d32_pm_per_V": {"r²SCAN+rVV10": -2.8, "r²SCAN": -2.6, "PBEsol": -2.7, "LDA": -2.8, "HSE06": -2.2}, "d15_pm_per_V": {"r²SCAN+rVV10": -2.4, "r²SCAN": -3.4, "PBEsol": -2.6, "LDA": -1.3, "HSE06": -3.8}, "d24_pm_per_V": {"r²SCAN+rVV10": 7.5, "r²SCAN": 7.6, "PBEsol": 8.6, "LDA": 8.5, "HSE06": 6.4}, "d33f_pm_per_V": {"r²SCAN+rVV10": -4.16, "r²SCAN": -3.61, "PBEsol": -3.93, "LDA": -4.36, "HSE06": -3.31}, "C11_C22_C33_GPa": {"r²SCAN+rVV10": [371, 380, 373], "r²SCAN": [350, 379, 377], "PBEsol": [357, 367, 361], "LDA": [392, 385, 373], "HSE06": [344, 390, 388]}, "C23_C13_C12_GPa": {"r²SCAN+rVV10": [124, 115, 148], "r²SCAN": [125, 107, 138], "PBEsol": [124, 115, 145], "LDA": [132, 131, 164], "HSE06": [127, 103, 135]}, "C44_C55_C66_GPa": {"r²SCAN+rVV10": [87, 82, 117], "r²SCAN": [85, 76, 112], "PBEsol": [81, 76, 111], "LDA": [85, 84, 120], "HSE06": [88, 74, 112]}, "Hill_bulk_and_shear_moduli_GPa": {"r²SCAN+rVV10": [211, 104], "r²SCAN": [205, 102], "PBEsol": [206, 99], "LDA": [222, 104], "HSE06": [205, 103]}, "gap_eV": {"r²SCAN+rVV10": 3.77, "r²SCAN": 3.84, "PBEsol": 3.37, "LDA": 3.33, "HSE06": 4.94}, "lattice_constants_A": {"r²SCAN+rVV10": [5.269, 5.058, 5.094], "r²SCAN": [5.284, 5.07, 5.11], "PBEsol": [5.259, 5.053, 5.088], "LDA": [5.213, 5.015, 5.045], "HSE06": [5.275, 5.065, 5.105]}, "what_explains_them_in_r²SCAN+rVV10": {"volume_per_cation_site_A3": 33.94, "density_g_per_cm3": 8.208, "by_element": {"Gd": {"coordination": 6.4, "bond_A": 2.294, "bader_charge_e": 2.2, "mean_born_charge_e": 4.03, "shift_against_O_pm_per_MV_per_cm": 1.09, "shift_against_O_pm_per_percent_of_strain": -2.05}, "Hf": {"coordination": 6.7, "bond_A": 2.132, "bader_charge_e": 2.73, "mean_born_charge_e": 5.22, "shift_against_O_pm_per_MV_per_cm": 0.81, "shift_against_O_pm_per_percent_of_strain": -1.09}, "Zr": {"coordination": 6.6, "bond_A": 2.142, "bader_charge_e": 2.68, "mean_born_charge_e": 5.29, "shift_against_O_pm_per_MV_per_cm": 0.85, "shift_against_O_pm_per_percent_of_strain": -1.07}, "O": {"coordination": 3.4, "bond_A": 2.141, "bader_charge_e": -1.36, "mean_born_charge_e": -2.63}}, "largest_shear_stress_that_the_held_shape_leaves_GPa": 0.6, "anions'_mean_polar_shift_A": 0.274, "vacancies'_and_guest_anions'_sites": [{"what": "anion vacancy", "bonded_sites": ["Gd", "Hf", "Zr"], "nearest_dopant_A": 2.0}], "effective_polar_frequency_per_cm": 301, "ions'_part_of_the_permittivity_33": {"linear": 20.2, "between fields of ±1 MV/cm": 20.2}, "with_the_ions_clamped": {"e33_C_per_m2": 0.6, "C33_GPa": 427}, "ions'_part_of_e33_C_per_m2": {"linear": -2.12, "between strains of ±0.5%": -2.12}}}, "tetragonal (P4₂/nmc)": {"mean_static_permittivity": {"r²SCAN+rVV10": 39.6, "r²SCAN": 38.4, "PBEsol": 52.4, "LDA": 42.6, "HSE06": 35.6}, "static_permittivity's_principal_values": {"r²SCAN+rVV10": [21.8, 41.9, 55.2], "r²SCAN": [21.7, 43.0, 50.6], "PBEsol": [23.4, 47.2, 86.5], "LDA": [25.9, 45.6, 56.2], "HSE06": [21.6, 40.0, 45.4]}, "mean_optical_permittivity": {"r²SCAN+rVV10": 4.87, "r²SCAN": 4.84, "PBEsol": 5.31, "LDA": 5.35, "HSE06": 4.53}, "gap_eV": {"r²SCAN+rVV10": 4.56, "r²SCAN": 4.52, "PBEsol": 4.07, "LDA": 4.03, "HSE06": 5.7}, "lattice_constants_A": {"r²SCAN+rVV10": [5.102, 5.093, 5.174], "r²SCAN": [5.112, 5.116, 5.199], "PBEsol": [5.094, 5.086, 5.159], "LDA": [5.057, 5.04, 5.088], "HSE06": [5.103, 5.109, 5.186]}, "share_of_Hf_and_Zr_with_eight_bonds_of_those_that_vacancies_allow": {"r²SCAN+rVV10": 0.76, "r²SCAN": 0.53, "PBEsol": 0.88, "LDA": 0.99, "HSE06": 0.53}, "no_value": {"r²SCAN+rVV10": "It's unstable against some strain, so nothing that rests on its stiffness is given."}, "what_explains_them_in_r²SCAN+rVV10": {"volume_per_cation_site_A3": 33.61, "density_g_per_cm3": 8.288, "by_element": {"Gd": {"coordination": 7.8, "bond_A": 2.352, "bader_charge_e": 2.22, "mean_born_charge_e": 4.04, "shift_against_O_pm_per_MV_per_cm": 0.65}, "Hf": {"coordination": 6.4, "bond_A": 2.124, "bader_charge_e": 2.73, "mean_born_charge_e": 5.25, "shift_against_O_pm_per_MV_per_cm": 0.58}, "Zr": {"coordination": 6.8, "bond_A": 2.159, "bader_charge_e": 2.7, "mean_born_charge_e": 5.39, "shift_against_O_pm_per_MV_per_cm": 0.76}, "O": {"coordination": 3.4, "bond_A": 2.151, "bader_charge_e": -1.36, "mean_born_charge_e": -2.66}}, "largest_shear_stress_that_the_held_shape_leaves_GPa": 1.1, "anions'_mean_tetragonal_shift_along_a_b_c_A": [0.07, 0.01, 0.23], "vacancies'_and_guest_anions'_sites": [{"what": "anion vacancy", "bonded_sites": ["Hf", "Hf", "Hf", "Zr"], "nearest_dopant_A": 4.3}], "effective_polar_frequency_per_cm": 220, "ions'_part_of_the_permittivity_33": {"linear": 17.3, "between fields of ±1 MV/cm": 17.3}}}, "monoclinic (P2₁/c)": {"mean_static_permittivity": {"r²SCAN+rVV10": 18.2, "r²SCAN": 18.7, "PBEsol": 19.1, "LDA": 18.2, "HSE06": 18.0}, "static_permittivity's_principal_values": {"r²SCAN+rVV10": [15.4, 18.9, 20.4], "r²SCAN": [15.9, 19.3, 20.9], "PBEsol": [16.2, 19.7, 21.5], "LDA": [15.3, 18.7, 20.5], "HSE06": [15.6, 18.4, 20.0]}, "mean_optical_permittivity": {"r²SCAN+rVV10": 4.65, "r²SCAN": 4.62, "PBEsol": 5.04, "LDA": 5.05, "HSE06": 4.32}, "Hill_bulk_and_shear_moduli_GPa": {"r²SCAN+rVV10": [190, 91]}, "gap_eV": {"r²SCAN+rVV10": 4.2, "r²SCAN": 4.25, "PBEsol": 3.73, "LDA": 3.69, "HSE06": 5.39}, "lattice_constants_A": {"r²SCAN+rVV10": [5.316, 5.154, 5.212], "r²SCAN": [5.344, 5.173, 5.213], "PBEsol": [5.315, 5.152, 5.203], "LDA": [5.262, 5.107, 5.168], "HSE06": [5.34, 5.176, 5.199]}, "what_explains_them_in_r²SCAN+rVV10": {"angles_deg": [90.0, 90.0, 99.2], "volume_per_cation_site_A3": 35.24, "density_g_per_cm3": 7.904, "by_element": {"Gd": {"coordination": 6.8, "bond_A": 2.294, "bader_charge_e": 2.2, "mean_born_charge_e": 3.95, "shift_against_O_pm_per_MV_per_cm": 0.53}, "Hf": {"coordination": 6.6, "bond_A": 2.124, "bader_charge_e": 2.72, "mean_born_charge_e": 5.14, "shift_against_O_pm_per_MV_per_cm": 0.54}, "Zr": {"coordination": 6.6, "bond_A": 2.138, "bader_charge_e": 2.68, "mean_born_charge_e": 5.23, "shift_against_O_pm_per_MV_per_cm": 0.54}, "O": {"coordination": 3.4, "bond_A": 2.138, "bader_charge_e": -1.35, "mean_born_charge_e": -2.59}}, "largest_shear_stress_that_the_held_shape_leaves_GPa": 0.4, "vacancies'_and_guest_anions'_sites": [{"what": "anion vacancy", "bonded_sites": ["Hf", "Hf", "Zr"], "nearest_dopant_A": 3.6}], "effective_polar_frequency_per_cm": 342, "ions'_part_of_the_permittivity_33": {"linear": 14.2, "between fields of ±1 MV/cm": 14.2}}}}, "changes": {"from": "Hf0.5Zr0.5O2, stress-free", "the polar phase's mean static permittivity": {"r²SCAN+rVV10": 0.2, "r²SCAN": 0.2, "PBEsol": 0.2, "LDA": 0.3, "HSE06": 0.3, "methods_agree_on_the_sign": "too close to tell"}, "the polar phase's e33, in C/m²": {"r²SCAN+rVV10": 0.0, "r²SCAN": 0.03, "PBEsol": 0.04, "LDA": 0.01, "HSE06": 0.08, "methods_agree_on_the_sign": "too close to tell"}, "the polar phase's d33 with its plane clamped, in pm/V": {"r²SCAN+rVV10": -0.28, "r²SCAN": -0.13, "PBEsol": -0.11, "LDA": -0.2, "HSE06": 0.01, "methods_agree_on_the_sign": "too close to tell"}, "the tetragonal phase's mean static permittivity": {"r²SCAN+rVV10": -20.6, "r²SCAN": -38.9, "PBEsol": -11.0, "LDA": -3.6, "HSE06": -27.3, "methods_agree_on_the_sign": "yes"}, "the monoclinic phase's mean static permittivity": {"r²SCAN+rVV10": -0.3, "r²SCAN": -0.1, "PBEsol": -0.3, "LDA": -0.3, "HSE06": -0.1, "methods_agree_on_the_sign": "too close to tell"}}, "r²SCAN+rVV10_structure_of_the_polar_phase": {"cell_A": [[10.537, 0.0, 0.0], [0.0, 10.116, 0.0], [0.0, 0.0, 10.189]], "fractional_positions": {"Gd": "0.9894 0.9957 0.9971; 0.7622 0.4915 0.7445", "Hf": "0.9845 0.9902 0.5010; 0.0194 0.7582 0.2497; 0.9845 0.4903 0.4967; 0.0148 0.2589 0.7494; 0.7358 0.7596 0.4967; 0.7340 0.2558 0.4984; 0.4982 0.7630 0.7406; 0.5145 0.7584 0.2484; 0.4858 0.4898 0.0039; 0.4867 0.4878 0.5039; 0.5153 0.2553 0.7514; 0.2666 0.9910 0.2484; 0.2357 0.7563 0.9996; 0.2330 0.7581 0.4973; 0.2335 0.2619 0.0038", "Zr": "0.0180 0.7548 0.7477; 0.9863 0.4904 0.0001; 0.0174 0.2602 0.2512; 0.7648 0.9876 0.7455; 0.7675 0.9944 0.2556; 0.7398 0.7674 0.0180; 0.7659 0.4916 0.2506; 0.7345 0.2582 0.0019; 0.4839 0.9920 0.9974; 0.4836 0.9934 0.4974; 0.5151 0.2588 0.2505; 0.2596 0.9926 0.7502; 0.2675 0.4879 0.7503; 0.2683 0.4925 0.2527; 0.2338 0.2566 0.5000", "O": "0.8562 0.8451 0.8704; 0.8835 0.8514 0.6228; 0.8694 0.8548 0.3774; 0.8792 0.8498 0.1338; 0.9383 0.5920 0.8217; 0.8248 0.5935 0.5527; 0.9379 0.5874 0.3117; 0.8114 0.5866 0.0570; 0.8730 0.3433 0.8775; 0.8847 0.3520 0.6208; 0.8652 0.3560 0.3756; 0.8841 0.3601 0.1274; 0.9292 0.0866 0.7974; 0.8122 0.0830 0.5603; 0.9359 0.0902 0.3219; 0.8096 0.0948 0.0801; 0.6137 0.8588 0.8736; 0.6285 0.8879 0.6243; 0.6148 0.8906 0.3756; 0.6317 0.8999 0.1278; 0.5849 0.6444 0.5955; 0.6852 0.6633 0.3181; 0.5715 0.6570 0.0731; 0.6114 0.3873 0.8786; 0.6272 0.3798 0.6196; 0.6178 0.3961 0.3751; 0.6330 0.3937 0.1264; 0.6769 0.1478 0.8267; 0.5674 0.1528 0.5740; 0.6806 0.1601 0.3235; 0.5616 0.1602 0.0709; 0.3624 0.8554 0.8714; 0.3788 0.8564 0.6190; 0.3646 0.8545 0.3707; 0.3873 0.8554 0.1212; 0.4512 0.5908 0.8258; 0.3277 0.5962 0.5759; 0.4376 0.5931 0.3278; 0.3220 0.5921 0.0731; 0.3668 0.3553 0.8756; 0.3846 0.3542 0.6259; 0.3690 0.3576 0.3777; 0.3829 0.3556 0.1261; 0.4319 0.0857 0.8170; 0.3158 0.0903 0.5705; 0.4333 0.0896 0.3194; 0.3160 0.0886 0.0683; 0.1215 0.8825 0.8676; 0.1331 0.8932 0.6201; 0.1164 0.8946 0.3745; 0.1423 0.8862 0.1289; 0.1908 0.6534 0.8219; 0.0734 0.6550 0.5688; 0.1848 0.6593 0.3220; 0.0667 0.6617 0.0688; 0.1188 0.3920 0.8758; 0.1343 0.3935 0.6263; 0.1183 0.3946 0.3760; 0.1372 0.4027 0.1265; 0.1774 0.1554 0.8282; 0.0669 0.1589 0.5696; 0.1863 0.1590 0.3206; 0.0719 0.1749 0.0775"}}, "notes_on_the_results": {"doubts": ["In r²SCAN+rVV10, r²SCAN and HSE06 the tetragonal cell has distorted with the cell's own period, and only 53 to 76% of the Hf and Zr that could have eight bonds keep them. That can halve its permittivity. The other methods are in a less distorted form.", "In r²SCAN+rVV10 the tetragonal cell would deform if it were wholly free, so its permittivity is only that of a held cell. The other methods weren't tested for that.", "The tetragonal phase's atoms moved further after its cell was relaxed, which leaves a stress of 0.5 GPa in r²SCAN+rVV10."]}, "run_times": ["one phase's search with PET-MAD, and its r²SCAN+rVV10 relaxations in our DFT code, 3 runs (95 atoms): 1,037 to 1,419 s each on 4 vCPUs (AMD EPYC).", "one phase's search with PET-MAD, and its r²SCAN+rVV10 relaxations in our DFT code, 3 runs (95 atoms): 1,572 to 1,652 s each on 8 vCPUs (AMD EPYC).", "r²SCAN+rVV10 relaxations and responses to fields and strains, for 3 phases, in our DFT code (95 atoms): 3,098 s on 16 vCPUs (AMD EPYC).", "the phases relaxed again in r²SCAN, in our DFT code, with steps from PET-MAD (95 atoms): 182 s on 8 vCPUs (AMD EPYC).", "r²SCAN relaxations and responses to fields and strains, for 3 phases, in our DFT code (95 atoms): 1,704 s on 16 vCPUs (AMD EPYC).", "the phases relaxed again in PBEsol, in our DFT code, with steps from PET-MAD (95 atoms): 100 s on 8 vCPUs (AMD EPYC).", "PBEsol relaxations and responses to fields and strains, for 3 phases, in our DFT code (95 atoms): 1,013 s on 16 vCPUs (AMD EPYC).", "the phases relaxed again in LDA, in our DFT code, with steps from PET-MAD (95 atoms): 124 s on 8 vCPUs (AMD EPYC).", "LDA relaxations and responses to fields and strains, for 3 phases, in our DFT code (95 atoms): 1,591 s on 16 vCPUs (AMD EPYC).", "HSE06 relaxations and responses to fields and strains, for 3 phases, in our DFT code (95 atoms): 491 s on one H200."]}